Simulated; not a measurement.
{"formula": "MgIn5", "space_group": "C2/m", "property": "orbital make-up of the electronic states", "method": {"name": "r²SCAN, with Löwdin's projections of the states", "program": "our DFT code", "known_error": "In our tests on 61 crystals, our DFT code and VASP agreed within 0.05 eV on a centre and 1 point on a share nine times in ten, but another choice of orbitals often changes a share by 10 to 60% of itself, and typically moves a centre by 0.1 eV, or by 0.3 for an early metal's d and 0.7 for a metal's p."}, "notes": ["Our DFT code projects the states on free atoms' orbitals, made orthogonal by Löwdin's method, and our own script averages over energy, so counts and shares are approximate.", "A shell's centre is the mean energy of the middle 80% of its filled states, over all its element's atoms, and its marks are the means around their 10% and 90% points. Its count includes its share of the bonds, so a formally empty shell has one too.", "Energies are from the Fermi level, and states are counted down to −17 eV. A shell may have gaps between its marks, so its centre is a mean and needn't be a level. Weight in a distant band can pull a mark far out, and the centre too.", "Densities of states are of both spins, and are converged to about 5%, except beside narrow peaks and in dips. Those at the Fermi level are averaged over about 0.1 eV, so beside a steep edge they take in its tail.", "The rest of the states lies in shells that aren't named, such as most elements' outer s, or in no orbital, as between the atoms. Most metals' empty p shells aren't projected on, so their neighbours' counts and shares take in part of that weight.", "These states are calculated without spin–orbit coupling, which would split In 5p."], "structure": {"cell": {"a": 10.703, "b": 3.327, "c": 9.248, "beta": 113.79}, "sites": [["Mg", "2a", 0, 0, 0], ["In", "2c", 0, 0, 0.5], ["In", "4i", 0.3301, 0, 0.6753], ["In", "4i", 0.3388, 0, 0.1592]], "relaxed_in": "r²SCAN", "starting_structure": "a calculated one from the Alexandria database"}, "values": {"filled_shells": {"In 5s": {"electrons_per_atom": 1.3, "centre_eV": -4.68, "lower_mark_eV": -8.5, "upper_mark_eV": -1.0}, "In 5p": {"electrons_per_atom": 1.9, "centre_eV": -3.51, "lower_mark_eV": -7.7, "upper_mark_eV": -0.6}}, "states_at_the_fermi_level_per_eV_per_atom": 0.38, "mean_states_per_eV_per_atom_in_ranges_from_the_fermi_level": {"−1.5 to 0 eV": 0.41, "−0.3 to 0 eV": 0.39, "0 to 0.3 eV": 0.41, "0 to 1.5 eV": 0.44}, "shares_at_the_fermi_level_percent": {"In 5p": 63, "In 5s": 28, "the rest": 9}, "states_at_the_fermi_level_per_eV_per_atom_of_its_element": {"In 5s": 0.13, "In 5p": 0.29}}, "ground_state": {"method": "r²SCAN", "program": "our DFT code", "energy_above_hull_meV_per_atom": 29, "magnetic_order": "none"}, "notes_on_the_results": {"notes": ["Within 1.5 eV of the Fermi level the density of states, per eV and atom and averaged over about 0.1 eV, is highest (0.47) at +1.45 eV. Within 1.5 eV of the Fermi level it is lowest (0.36) at −1.45 eV.", "The remaining notes are on the crystal's structure and ground state.", "The crystal's relaxation began in space group Cm with 6 atoms in the primitive cell, and ended within 0.03 Å of the higher symmetry of space group C2/m."]}, "run_times": {"this_property": ["Our DFT code, r²SCAN single point with density of states (6 atoms, 11×11×11 k-mesh, 21×21×21 k-mesh for the density of states): 3.2 min on 16 vCPUs (Intel Xeon)."]}}